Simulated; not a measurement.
{"formula": "Zr", "space_group": "P6/mmm", "property": "a calculation that gave no result", "of": {"calculation": "a search for hops corrected by DFT", "settings": {"ion": "Zr", "by": "interstitial", "directions": 3}}, "method": {"name": "a search for hops corrected by DFT, for the crystal as relaxed in r²SCAN", "program": "UPET 0.3.1, and the DFT code"}, "structure": {"cell": {"a": 5.039, "c": 3.157}, "sites": [["Zr", "1a", 0, 0, 0], ["Zr", "2d", "1/3", "2/3", 0.5]], "relaxed_in": "r²SCAN", "starting_structure": "a calculated one from the Materials Cloud three-dimensional crystals database, as copied in the data set Massive Atomic Diversity"}, "ground_state": {"method": "r²SCAN", "program": "dft", "energy_above_hull_meV_per_atom": 0, "magnetic_order": "none"}, "notes_on_the_results": {"notes": ["No barrier is given for interstitial Zr in all three directions, since DFT didn't settle the saddle in 10 steps from the learned potential's structure. The search ran in the learned potential PET-MAD, in a supercell of 54 atoms that repeats every 10.8 Å, with the crystal's lattice held. The interstitial is neutral, since the crystal is a metal. As the potential relaxes it in this supercell, without DFT, the interstitial can rest in several forms. Form A is spread out, with 3 Zr atoms off their sites in place of 2, whose sites span 3.16 Å. Form B, which is 0.01 eV higher, is a pair of Zr atoms 2.47 Å apart that share one Zr1 site. In r²SCAN, form B is the lowest, and form A is 0.29 eV higher. Energies are counted from the interstitial's lowest form, and the potential's values, in the same supercell, are in brackets. Those values, all of the potential's other figures below and the lengths of the hops come from structures that the potential relaxed and DFT didn't. The interstitial's hops calculated in r²SCAN are one from form B to form A, in which 4 atoms move together, by 1.93, 1.23, 1.07 and 1.06 Å, with its saddle at 0.41 eV (0.15); one from form B to form A, in which 5 atoms move, but not in step, by 2.50, 2.09, 1.58, 1.23 and 1.06 Å, at 0.59 eV (0.15). DFT's steps broke off before they had settled the saddle at 0.59 eV, so that energy is only the last step's, and is no result. The potential's own energies, on structures that it relaxed and DFT didn't, give 0.15 eV in this supercell. Taken as they stand, DFT's give a path in all three directions at 0.41 eV. That figure comes from a run that broke down, so it is no result. The path also needs 1 other kind of hop, with a lower saddle, which only the potential calculated. In the supercell the potential has 0.02 eV for the saddle that limits its own easiest path, and on the same structures, with no atom moved, a second potential, PET-OMat, has −0.02 eV."]}, "run_times": {"this_calculation": ["The learned potential PET-MAD, relaxations and nudged elastic bands for an interstitial's hops, then single points of the smaller cell in PET-OMat (55 atoms, at least 12 paths, minima and saddles relaxed again with 217 atoms): 7.4 min on 16 vCPUs (AMD EPYC).", "The learned potential PET-MAD, finite-difference Hessian to precondition DFT's steps, 4 runs (55 atoms): 31 to 48 s each on 4 vCPUs (AMD EPYC), summing to 2.7 min.", "r²SCAN single point, 21 runs (55 atoms, 54 k-points): 50 s to 3.1 min each on 16 vCPUs, summing to 37 min.", "Together these used 12 vCPU-hours."]}}